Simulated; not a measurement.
{"formula": "CeIn3", "space_group": "Pm-3m", "property": "relaxed structure and ground state", "method": {"name": "AM05", "program": "VASP 6.6.1", "in_general": "The crystal is relaxed with density functional theory in VASP, a plane-wave PAW code, using AM05, a GGA functional, with spin. DFT starts from a learned potential's guess (PET-MAD or PET-OMat) where that lies near the starting structure, and from the starting structure too where the guess goes far. A few collinear magnetic orders are tried wherever a moment survives, and the relaxation keeps the starting symmetry unless such an order lowers it. All this is at 0 K, for perfectly ordered crystals, without zero-point energy, spin–orbit coupling, a Hubbard U or long-range dispersion forces. VASP gives the energies, forces and stresses, and our own optimiser moves the atoms and the cell, with the stress corrected for the finite cutoff."}, "notes": ["Ce's 4f electrons are in the valence. Functionals often place such levels poorly, and we haven't tested AM05 on them."], "caution": "Some of these results are doubtful; see the notes after them.", "values": {"volume_Å3_per_atom": 24.73, "density_g_per_cm3": 8.13, "formation_energy_eV_per_atom": -0.429, "band_gap_eV": 0.0, "magnetic_order": "antiferromagnetic", "net_spin_moment_μB_per_formula_unit": 0.0, "largest_atomic_spin_moment_μB": 0.63}, "structure": {"cell": {"a": 4.625}, "sites": [["Ce", "1a", 0, 0, 0], ["In", "3c", 0, 0.5, 0.5]], "relaxed_in": "AM05", "starting_structure": "a measured one from the Crystallography Open Database", "before_relaxation": {"space_group": "Pm-3m", "cell": {"a": 4.691}, "sites": [["Ce", "1a", 0, 0, 0], ["In", "3c", 0, 0.5, 0.5]]}}, "measured": ["Measured at an unlisted temperature: a = 4.691 Å (Moshopoulou et al., Acta Crystallographica B, 2006; COD 2100455). The relaxed volume is 4.2% smaller."], "notes_on_the_results": {"notes": ["Relaxed CeIn₃: space group Pm-3m, 4 atoms in the primitive cell, 24.73 Å³ per atom, 8.13 g/cm³", "Neighbours: Ce has 12 In at 3.27 Å [cuboctahedron]. In has 4 Ce at 3.27 Å and 8 In at 3.27 Å [cuboctahedron].", "Formation energy: −0.429 eV per atom, from fcc Ce (space group Fm-3m) and tetragonal In (space group I4/mmm).", "Magnetism: undecided, since the lowest states are too close to rank with confidence. One has a net moment of 0.7 μB per formula unit, and the results here are for another, which is antiferromagnetic, with no net moment. Spins are opposed in 1/3 of the Ce–Ce pairs at 4.62 Å and in 2/3 at 6.54 Å. The spins form alternating (100) layers, 4.6 Å apart. The moments within atomic spheres, whose radii are about 0.4 of each atom's shortest bond and so grow with it, are Ce ±0.63 μB.", "This is the lowest state found from six collinear starts. On the structure relaxed from parallel spins, rougher runs with fewer k-points give the states these energies in meV per Ce, by the share of Ce–Ce pairs that are opposed: parallel, 0; this order (1/3 at 4.62 Å), +3.3; 2/3 at 4.62 Å, +5.6; 5/6 at 4.62 Å, +10.4; all at 4.62 Å, +13.5. With the full k-points, and relaxed only where that promised a gain, this state lies 4.7 meV per Ce below parallel spins. This order promised next to none, so its structure is the one to which the parallel start relaxed. The list leaves out the state without moments, which lies at +19.0.", "Band gap (AM05): none, so it is a metal. The density of states at the Fermi level, averaged over about 0.1 eV, is 1.58 per eV per atom."]}, "run_times": {"this_calculation": ["VASP, AM05 single point, 7 runs: from 18 s (4 atoms, 256 k-points, light settings) to 3.1 min (8 atoms, 512 k-points, spin-polarised) on 16 vCPUs, summing to 8.5 min.", "VASP, AM05 single point (16 atoms, 64 k-points, spin-polarised, light settings): 1.9 min on 32 vCPUs (AMD EPYC).", "The learned potential PET-OMat, finite-difference Hessian to precondition DFT's relaxation, 2 runs (4 atoms): 8 to 11 s each on 4 vCPUs (AMD EPYC).", "VASP, AM05 relaxation, 2 runs (4 atoms, spin-polarised, 3 steps): 2.0 min (256 k-points) and 3.0 min (1,024 k-points) on 16 vCPUs (AMD EPYC).", "VASP, AM05 single point with band energies (8 atoms, 512 k-points, bands at 65 k-points, spin-polarised): 9.1 min on 16 vCPUs (AMD EPYC).", "Together these used 7.1 vCPU-hours."]}}